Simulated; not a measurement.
{"formula": "Li4Fe3V3W2O16", "space_group": "P1", "property": "electric field gradients and quadrupole couplings", "method": {"name": "r²SCAN+U (U = 2.5 eV on Fe, 1 eV on V and 3 eV on W)", "program": "dft", "known_error": "In our tests on 74 crystals, none a known magnet or with a U, 83 quadrupole couplings lay typically 10% from the measured ones, but small ones can be far off, and in four salts with nearly degenerate d orbitals Fe's Mössbauer splittings were mostly 1.6 to 3 times too large."}, "notes": ["The gradients are for atoms at rest. Vzz is the tensor's principal value of largest size. A coupling is the size of eQVzz/h, for the isotope's tabulated quadrupole moment Q (Stone, IAEA, INDC(NDS)-0833, 2021). A site's number counts its element's sites in the structure's order.", "Spin–orbit coupling is left out, which can move the gradients at and beside W. In our tests it moved some heavy elements' by next to nothing, and Bi's in Bi₂Se₃ by over half.", "We haven't compared a gradient at W1 and W2 with measurement, so the known error doesn't cover it.", "The gradients are those of the magnetic state, whose order, uneven filling of the orbitals or slight distortion can give a site a gradient or an asymmetry that the structure's symmetry forbids. Where it makes a site's atoms differ, the largest is given. An NQR line leaves out the hyperfine field of that order, which would split it.", "The remaining notes are on the crystal's structure and ground state.", "In our tests on oxides, the gap in r²SCAN with a U missed measured ones by 0.5 eV on average, and was about as often too wide as too narrow.", "r²SCAN+U can choose the wrong magnetic order, or give one to a crystal that really has none."], "caution": "Some of these results are doubtful; see the notes after them.", "structure": {"cell": {"a": 5.89, "b": 5.915, "c": 9.733, "alpha": 90.37, "beta": 90.6, "gamma": 119.67}, "sites": [["Li", "1a", 0, 0, 0], ["Li", "1a", 0.0151, 0.0076, 0.504], ["Li", "1a", 0.3398, 0.6646, 0.4226], ["Li", "1a", 0.67, 0.3276, 0.9237], ["Fe", "1a", 0.1784, 0.8284, 0.7278], ["Fe", "1a", 0.67, 0.835, 0.7269], ["Fe", "1a", 0.8239, 0.6523, 0.2306], ["V", "1a", 0.1922, 0.3468, 0.7353], ["V", "1a", 0.3516, 0.1708, 0.2284], ["V", "1a", 0.8403, 0.171, 0.2297], ["W", "1a", 0.3324, 0.6671, 1.0018], ["W", "1a", 0.6778, 0.3377, 0.5045], ["O", "1a", 0.0111, 0.0038, 0.8137], ["O", "1a", 0.0427, 0.5005, 0.8769], ["O", "1a", 0.1725, 0.8169, 0.1083], ["O", "1a", 0.1856, 0.3385, 0.1108], ["O", "1a", 0.3379, 0.6613, 0.6261], ["O", "1a", 0.3677, 0.1924, 0.5986], ["O", "1a", 0.4731, 0.5014, 0.8712], ["O", "1a", 0.4883, 0.954, 0.8868], ["O", "1a", 0.5259, 0.0435, 0.3595], ["O", "1a", 0.5267, 0.4788, 0.3598], ["O", "1a", 0.6626, 0.8204, 0.1092], ["O", "1a", 0.6703, 0.3228, 0.1226], ["O", "1a", 0.8401, 0.6593, 0.5836], ["O", "1a", 0.8532, 0.1947, 0.5971], ["O", "1a", 0.9657, 0.47, 0.3563], ["O", "1a", 1.0129, 1.0009, 0.3174]], "relaxed_in": "r²SCAN+U (U = 2.5 eV on Fe, 1 eV on V and 3 eV on W)", "starting_structure": "a calculated one from the Materials Project"}, "values": {"sites": {"Li1": {"Vzz_1e21_V_per_m2": -0.17, "asymmetry": 0.52, "isotope": "7Li", "quadrupole_coupling_size_MHz": 0.164, "highest_NQR_line_MHz": 0.086}, "Li2": {"Vzz_1e21_V_per_m2": -0.098, "asymmetry": 0.47, "isotope": "7Li", "quadrupole_coupling_size_MHz": 0.095, "highest_NQR_line_MHz": 0.049}, "Li3": {"Vzz_1e21_V_per_m2": -0.029, "asymmetry": 0.58, "isotope": "7Li", "quadrupole_coupling_size_MHz": 0.028, "highest_NQR_line_MHz": 0.015}, "Li4": {"Vzz_1e21_V_per_m2": 0.063, "asymmetry": 0.74, "isotope": "7Li", "quadrupole_coupling_size_MHz": 0.061, "highest_NQR_line_MHz": 0.033}, "Fe1": {"Vzz_1e21_V_per_m2": 7.37, "asymmetry": 0.42}, "Fe2": {"Vzz_1e21_V_per_m2": 7.72, "asymmetry": 0.4}, "Fe3": {"Vzz_1e21_V_per_m2": -4.98, "asymmetry": 0.23}, "V1": {"Vzz_1e21_V_per_m2": 7.72, "asymmetry": 0.23, "Vzz_axis": "towards a neighbouring O", "isotope": "51V", "quadrupole_coupling_size_MHz": 9.71, "highest_NQR_line_MHz": 2.07}, "V2": {"Vzz_1e21_V_per_m2": -5.42, "asymmetry": 0.96, "Vzz_axis": "at 66° to its shortest bond (to O)", "isotope": "51V", "quadrupole_coupling_size_MHz": 6.81, "highest_NQR_line_MHz": 1.31}, "V3": {"Vzz_1e21_V_per_m2": 6.21, "asymmetry": 0.66, "Vzz_axis": "at 71° to its shortest bond (to O)", "isotope": "51V", "quadrupole_coupling_size_MHz": 7.81, "highest_NQR_line_MHz": 1.6}, "W1": {"Vzz_1e21_V_per_m2": 7.44, "asymmetry": 0.78}, "W2": {"Vzz_1e21_V_per_m2": 8.61, "asymmetry": 0.19}, "O1": {"Vzz_1e21_V_per_m2": -2.02, "asymmetry": 0.48, "isotope": "17O", "quadrupole_coupling_size_MHz": 1.25, "highest_NQR_line_MHz": 0.36}, "O2": {"Vzz_1e21_V_per_m2": -1.37, "asymmetry": 0.77, "isotope": "17O", "quadrupole_coupling_size_MHz": 0.845, "highest_NQR_line_MHz": 0.232}, "O3": {"Vzz_1e21_V_per_m2": -2.01, "asymmetry": 0.93, "isotope": "17O", "quadrupole_coupling_size_MHz": 1.25, "highest_NQR_line_MHz": 0.333}, "O4": {"Vzz_1e21_V_per_m2": -3.29, "asymmetry": 0.87, "isotope": "17O", "quadrupole_coupling_size_MHz": 2.04, "highest_NQR_line_MHz": 0.55}, "O5": {"Vzz_1e21_V_per_m2": 1.52, "asymmetry": 0.65, "isotope": "17O", "quadrupole_coupling_size_MHz": 0.938, "highest_NQR_line_MHz": 0.263}, "O6": {"Vzz_1e21_V_per_m2": 2.49, "asymmetry": 0.62, "isotope": "17O", "quadrupole_coupling_size_MHz": 1.54, "highest_NQR_line_MHz": 0.434}, "O7": {"Vzz_1e21_V_per_m2": 2.01, "asymmetry": 0.28, "isotope": "17O", "quadrupole_coupling_size_MHz": 1.24, "highest_NQR_line_MHz": 0.367}, "O8": {"Vzz_1e21_V_per_m2": 1.16, "asymmetry": 0.87, "isotope": "17O", "quadrupole_coupling_size_MHz": 0.719, "highest_NQR_line_MHz": 0.194}, "O9": {"Vzz_1e21_V_per_m2": -1.68, "asymmetry": 0.77, "isotope": "17O", "quadrupole_coupling_size_MHz": 1.04, "highest_NQR_line_MHz": 0.285}, "O10": {"Vzz_1e21_V_per_m2": -1.71, "asymmetry": 0.85, "isotope": "17O", "quadrupole_coupling_size_MHz": 1.06, "highest_NQR_line_MHz": 0.287}, "O11": {"Vzz_1e21_V_per_m2": -3.06, "asymmetry": 0.94, "isotope": "17O", "quadrupole_coupling_size_MHz": 1.89, "highest_NQR_line_MHz": 0.506}, "O12": {"Vzz_1e21_V_per_m2": -1.14, "asymmetry": 0.85, "isotope": "17O", "quadrupole_coupling_size_MHz": 0.703, "highest_NQR_line_MHz": 0.191}, "O13": {"Vzz_1e21_V_per_m2": -2.73, "asymmetry": 0.99, "isotope": "17O", "quadrupole_coupling_size_MHz": 1.69, "highest_NQR_line_MHz": 0.447}, "O14": {"Vzz_1e21_V_per_m2": 2.61, "asymmetry": 0.76, "isotope": "17O", "quadrupole_coupling_size_MHz": 1.61, "highest_NQR_line_MHz": 0.444}, "O15": {"Vzz_1e21_V_per_m2": -2.1, "asymmetry": 0.7, "isotope": "17O", "quadrupole_coupling_size_MHz": 1.3, "highest_NQR_line_MHz": 0.362}, "O16": {"Vzz_1e21_V_per_m2": -1.42, "asymmetry": 0.59, "isotope": "17O", "quadrupole_coupling_size_MHz": 0.877, "highest_NQR_line_MHz": 0.248}}}, "ground_state": {"method": "r²SCAN+U", "program": "dft", "energy_above_hull_meV_per_atom": 43, "magnetic_order": "ferrimagnetic", "kind_of_order_is_decided_in_this_method": false}, "notes_on_the_results": {"notes": ["By Löwdin's projections, V1's d orbitals hold 3.31 electrons, and dxy + dx²−y² − (dxz + dyz)/2 − dz² is +0.37, with z along the axis of Vzz; V2's d orbitals hold 3.29 electrons, and dxy + dx²−y² − (dxz + dyz)/2 − dz² is −0.51, with z along the axis of Vzz; V3's d orbitals hold 3.29 electrons, and dxy + dx²−y² − (dxz + dyz)/2 − dz² is +0.33, with z along the axis of Vzz. These counts move charge from anions to cations, so they compare only between sites with like neighbours, and to about 0.03 electron. A positive imbalance makes Vzz more positive, but uneven p orbitals, which aren't counted, often outweigh it.", "Where the asymmetry is near 1, Vzz's sign and axis say little.", "The remaining notes are on the crystal's structure and ground state.", "The magnetic order is undecided, since the lowest states are too close to rank with confidence.", "The electrons with a U may settle in several states, and this is the lowest that a search found in this cell."]}, "run_times": {"this_property": ["r²SCAN+U single point with electric field gradients (28 atoms, 168 k-points, spin-polarised): 4.2 min on 16 vCPUs (Intel Xeon).", "r²SCAN+U single point (28 atoms, 168 k-points, spin-polarised): 19 min on 16 vCPUs (Intel Xeon).", "Together these used 6.2 vCPU-hours."]}}